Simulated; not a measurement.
{"step": "Me-amd* → CH3NC(CH3)NCH2* + H*", "abbreviations": {"Me-amd": "N,N'-dimethylacetamidinate, C4H9N2"}, "face": "NiAl(110)", "about": "Part of a network of reactions for the thermal atomic layer deposition of NiAl on itself. The slab was cut from the crystal at rev-vdW-DF2's lattice (a = 2.881 Å), and is 6.2 Å thick, with its lowest 50% of atoms held and Al and Ni outermost. In rev-vdW-DF2 it had the lowest surface energy of 8 endings of 5 low-index faces that aren't polar, each in its smallest cell, at chemical potentials midway between those of the film's equilibria with its two neighbouring solids. In rev-vdW-DF2's tests of this slab with Cl, CO and an adatom, a finer k-mesh than the energies' moved an energy of adsorption by up to 0.02 eV (1.2%), a wider cell (where the site was the same) by 0.01 eV (1.1%), and more held layers by 0.04 eV (2.9%), where the percentages are of those energies' mean size.", "method": "Plane-wave PAW DFT in our DFT code. rev-vdW-DF2 made the structures and vibrations, from starts that learned potentials proposed, and r²SCAN+rVV10, optB88-vdW and RPBE are single points on those structures. optB88-vdW is close kin to rev-vdW-DF2, so their agreement shows little, and RPBE has no dispersion, so it binds large fragments too weakly. A star marks what is adsorbed. Each fragment is alone in its cell on a clean face, where a film that grows is crowded and rough. Energies are electronic, with no zero-point energy unless they say so. The slab is Al32Ni32, with its lowest 32 atoms held, in a cell of 0.94 nm² by 25 Å, with a dipole correction. Its k-mesh is 2×2 shifted for structures and 3×3 for energies, which are extrapolated from a Gaussian smearing of 0.2 eV. Each energy had a search for lower electronic states. rev-vdW-DF2's also tested for a magnet, and the other methods have spin only where it found one. Wavenumbers are with the slab held still, so by the reduced mass the stretch of a bond to one of its atoms is too low, by up to about half where that atom is much the lighter. Reactants and products are each at their lowest found, and apart, from runs that aren't among those timed here. Atoms count as bonded within 1.22 times the sum of their covalent radii plus 0.1 Å, and hollows of different stacking aren't told apart.", "search": "The learned potential PET-MAD began 18 scans and 40 guesses with the bonds half made, and refined the lowest, which it also tried at 24 other places. Another learned potential climbed from 32 copies of the lowest tops. DFT tried 2 of the lowest paths, and a lower one may exist. Moves between sites and conformers are taken to be faster than the step. One calculator jumped between all these structures, which is the likely cause of any warning on its trajectory's energy.", "known_errors": ["Against 15 barriers of small molecules on Ru, Rh, Ir and NiAl, derived from measurements (three are those of functionals that match molecular beams, one of them RPBE), the mean absolute error was 0.41 eV (46% of the mean size) in rev-vdW-DF2, 0.50 (55%) in r²SCAN+rVV10, 0.35 (39%) in optB88-vdW and 0.16 (18%) in RPBE. On average rev-vdW-DF2 put the 7 from the gas 0.56 eV (77%) too low, the 5 splittings on the surface 0.29 eV (31%) too low and the 3 recombinations 0.28 eV (22%) too high. In rev-vdW-DF2, 29 differences between them of over 0.2 eV (0.87 on average) were 58% off, and 86% had the right sign. So rev-vdW-DF2 missed our pass mark (0.2 eV and 25%, with differences under 50% off and 85% right in sign). RPBE met it. Trends between faces are barely tested. No measured case had a halogen, a precursor or a large ligand, or was on Mo or a silicide.", "A random 162 steps were searched again on PET-MAD alone, about three times as hard and from another seed. In rev-vdW-DF2 its top was over 0.1 eV lower (about 14% of a typical barrier) in 24, and that much higher in 11. Only 10 of the lower ones were converged saddles that lead to the products, and those were at most 0.5 eV lower.", "As a test of the program alone, VASP made r²SCAN+rVV10 single points on the same structures for 1099 steps of smaller fragments without spin. Its barriers differed from our DFT code's by a mean 0.004 eV (0.6% of their mean size), and by at most 0.03."], "outcome": "The top is a saddle that was converged on DFT's forces, with a negative curvature along its mode. DFT relaxations from its two sides gave the structures before and after it. Those could stop at 0.05 eV/Å, so either may be a shelf and no true minimum.", "top_above_the_reactants_eV": {"rev-vdW-DF2": 1.07, "r²SCAN+rVV10": 0.94, "optB88-vdW": 1.22, "RPBE": 1.4, "range": "0.46 eV, 40% of their mean size (0.28 eV without RPBE)"}, "reaction_energy_eV": {"rev-vdW-DF2": 0.25, "r²SCAN+rVV10": 0.05, "optB88-vdW": 0.39, "RPBE": 0.58, "range": "0.53 eV, 167% of their mean size (0.34 eV without RPBE)", "signs": "agree"}, "rates": {"about": "By transition-state theory, at kT/h over the highest in free energy of the top and the two sides, with no tunnelling, diffusion or count of equivalent paths. Where two fragments meet, a constant is per site, and is to be multiplied by both coverages. The adsorbate's atoms vibrate harmonically on a rigid slab, with imaginary modes and those under 50 cm⁻¹ raised to that, which understates the entropy of what is loosely bound.", "°C": [200, 300, 400], "forward": {"rev-vdW-DF2_zero_point_change_to_the_top_eV": -0.16, "rev-vdW-DF2_prefactor_over_the_top_at_300_°C_per_s": "2.0e+12", "log10_rate_constant_per_s": {"rev-vdW-DF2": [2.5, 4.3, 5.5], "r²SCAN+rVV10": [4.0, 5.5, 6.5], "optB88-vdW": [1.0, 3.0, 4.4], "RPBE": [-0.9, 1.4, 3.1], "range": [4.9, 4.1, 3.4], "range_without_RPBE": [3.0, 2.5, 2.1]}}, "backward": {"rev-vdW-DF2_zero_point_change_to_the_top_eV": 0.01, "rev-vdW-DF2_prefactor_over_the_top_at_300_°C_per_s": "1.0e+13", "log10_rate_constant_per_s": {"rev-vdW-DF2": [4.2, 5.8, 6.9], "r²SCAN+rVV10": [3.4, 5.1, 6.3], "optB88-vdW": [4.1, 5.7, 6.8], "RPBE": [4.3, 5.8, 6.9], "range": [0.9, 0.7, 0.6], "range_without_RPBE": [0.8, 0.7, 0.6]}}}, "in_rev-vdW-DF2": {"apart": {"Me-amd*": "N to 1 Al (×2)", "CH3NC(CH3)NCH2*": "C to 1 Ni; N to 1 Al and 1 Ni; N to 1 Al", "H*": "H to 1 Al and 2 Ni"}, "along_the_path": {"before": {"eV_against_the_top_on_the_structures_mesh": -1.01, "parting_C1–H3_Å": 1.1, "bonded": "N to 1 Al (×2)"}, "top": {"eV_against_the_top_on_the_structures_mesh": 0.0, "parting_C1–H3_Å": 1.57, "bonded": "C to 1 Ni; H to 1 Ni; N to 1 Al and 1 Ni; N to 1 Al"}, "after": {"eV_against_the_top_on_the_structures_mesh": -0.77, "parting_C1–H3_Å": 2.65, "bonded": "C to 1 Ni; H to 1 Al and 2 Ni; N to 1 Al and 1 Ni; N to 1 Al"}}, "at_the_top": {"bonds_to_the_slab_Å": {"C1–Ni(s)": [2.14], "H3–Ni(s)": [1.49], "N5–Al(s)": [1.99], "N5–Ni(s)": [2.12], "N11–Al(s)": [1.99]}, "own_bonds_Å": {"C1–N5": 1.48, "N5–C6": 1.38, "C6–C7": 1.5, "C6–N11": 1.31, "N11–C12": 1.46}, "bader_charge_e": -1.11, "bader_charges_e": {"C1": 0.15, "N5": -1.3, "C6": 0.99, "C7": 0.02, "N11": -1.35, "C12": 0.32}, "work_function_eV": {"clean": 4.89, "with_it": 3.38}, "d_band_centre_of_the_bonded_atoms_when_clean_eV": -1.53, "largest_move_of_a_slab_atom_Å": 0.17, "wavenumbers_cm-1": "890i 51 94 96 140 147 177 223 231 266 273 337 368 483 533 552 649 791 831 944 999 1005 1083 1122 1126 1167 1216 1298 1352 1381 1409 1415 1423 1439 1451 1548 1944 2887 2914 2946 2948 2977 2985 2997 3076", "structure_Å": "C1 0.00 0.00 1.91; H2 -0.85 0.29 2.55; H3 -0.20 1.42 1.27; H4 0.93 0.17 2.47; N5 -0.15 -1.41 1.49; C6 -0.28 -2.38 2.46; C7 -0.19 -1.99 3.90; H8 -0.40 -2.83 4.57; H9 0.82 -1.61 4.13; H10 -0.90 -1.18 4.12; N11 -0.44 -3.62 2.05; C12 -0.45 -4.73 3.00; H13 -1.37 -4.74 3.60; H14 -0.41 -5.67 2.42; H15 0.42 -4.71 3.66; Ni(s) 0.23 0.87 -0.04; Al(s) 1.11 -1.64 -0.03; Ni(s) -1.50 -1.57 -0.14; Al(s) -0.62 -4.00 0.11"}}, "run_times": ["a search for a fragment's poses with the learned potential PET-MAD (79 atoms): 677 s on 16 vCPUs (AMD EPYC).", "a search for a step's saddles with the learned potential PET-MAD (79 atoms): 571 s on 16 vCPUs (AMD EPYC).", "rev-vdW-DF2 search for a saddle and its ends in our DFT code, with the learned potential PET-MAD choosing the steps, 2 runs (79 atoms): 296 to 410 s each on 16 vCPUs (AMD EPYC).", "rev-vdW-DF2 relaxation of a slab in our DFT code (64 atoms): 23 s on 16 vCPUs (AMD EPYC).", "rev-vdW-DF2 single point on a slab in our DFT code, with a search for lower electronic states, 3 runs (64 to 79 atoms): 12 to 258 s each on 16 vCPUs (AMD EPYC).", "r²SCAN+rVV10 single point on a slab in our DFT code, with a search for lower electronic states, 2 runs (64 to 79 atoms): 68 to 143 s each on 16 vCPUs (AMD EPYC).", "optB88-vdW single point on a slab in our DFT code, with a search for lower electronic states, 2 runs (64 to 79 atoms): 25 to 79 s each on 16 vCPUs (AMD EPYC).", "RPBE single point on a slab in our DFT code, with a search for lower electronic states, 2 runs (64 to 79 atoms): 17 to 39 s each on 16 vCPUs (AMD EPYC).", "searches for saddles and their ends with a learned potential, and not DFT (79 atoms): 24 s on one shared H100.", "rev-vdW-DF2 force constants of an adsorbate by finite differences in our DFT code, 3 runs (79 atoms): 405 to 510 s each on 16 vCPUs (AMD EPYC)."]}